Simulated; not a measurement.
{"formula": "Sr2Au4InGe3", "space_group": "P-4m2", "property": "Bader charges", "method": {"name": "r²SCAN, with Bader's analysis of the density", "program": "our DFT code", "known_error": "In our tests on over 100 crystals, our DFT code's and VASP's mean charges of an element differed by 0.01 e in the median, and by about 0.3 e at most, in perchlorates, where our DFT code's match a calculation with all the electrons."}, "notes": ["Sites are numbered by element in the order of the structure's list, and are given only where an element's atoms differ by 0.05 e or more.", "A Bader charge is not an oxidation state: in a salt it's usually smaller, and in an alloy it also counts how the atoms share the space.", "Our own script averages the atoms' charges, and gives any maximum of the density on a bond between two like atoms of a non-metal or metalloid to those atoms.", "Electrons between the atoms, as in an electride, count as an atom's unless the density has a maximum there.", "The values leave out spin–orbit coupling."], "structure": {"cell": {"a": 4.495, "c": 11.005}, "sites": [["Sr", "2g", 0, 0.5, 0.2374], ["Au", "1a", 0, 0, 0], ["Au", "1b", 0.5, 0.5, 0], ["Au", "2g", 0, 0.5, 0.6442], ["In", "1c", 0.5, 0.5, 0.5], ["Ge", "1d", 0, 0, 0.5], ["Ge", "2g", 0, 0.5, 0.8736]], "relaxed_in": "r²SCAN", "starting_structure": "a calculated one from the Alexandria database"}, "values": {"mean_charges_e": {"Sr": 1.45, "Au": -0.88, "In": 0.48, "Ge": 0.05}, "charges_of_unlike_sites_e": {"Au1": -0.69, "Au2": -0.69, "Au3": -1.07, "Ge1": -0.04, "Ge2": 0.1}, "mean_basin_volumes_Å3": {"Sr": 19.1, "Au": 26.0, "In": 21.0, "Ge": 19.8}}, "ground_state": {"method": "r²SCAN", "program": "our DFT code", "energy_above_hull_meV_per_atom": 8, "magnetic_order": "none"}, "run_times": {"this_property": ["Our DFT code, r²SCAN single point with Bader charges (10 atoms, 384 k-points): 42 s on 4 vCPUs (AMD EPYC)."]}}